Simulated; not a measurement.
{"formula": "Be2SeS", "space_group": "I-42d", "property": "band gap under pressure", "method": {"name": "r²SCAN, from cells of slightly less and more volume with the shape and atoms relaxed, at 0 K", "program": "dft", "known_error": "In our tests of r²SCAN on nine mostly stiff crystals without moments, the gap's dE/d ln V was on average 1.0 eV from the measured one and its dE/dP 7 meV per GPa, though a soft crystal's error per GPa can be many times that."}, "notes": ["The remaining notes are on the crystal's structure and ground state.", "The gap in r²SCAN is typically 20 to 30% too narrow, by our tests."], "values": {"gap_slope_with_pressure_meV_per_GPa": -22.3, "gap_slope_with_log_volume_eV": 1.96, "least_direct_gap_slope_with_log_volume_eV": 1.96, "hydrostatic_bulk_modulus_GPa": 88.1}, "structure": {"cell": {"a": 5.015, "c": 10.023}, "sites": [["Be", "8d", 0.268, 0.25, 0.125], ["Se", "4a", 0, 0, 0], ["S", "4b", 0, 0, 0.5]], "relaxed_in": "r²SCAN", "starting_structure": "a calculated one from the Alexandria database"}, "ground_state": {"method": "r²SCAN", "program": "dft", "energy_above_hull_meV_per_atom": 10, "band_gap_eV": 3.27, "magnetic_order": "none"}, "notes_on_the_results": {"notes": ["With 2% less and more volume (steps of 0.02 in ln V), and the shape and atoms relaxed, the pressure changes by +1.83 and −1.70 GPa, which is a bulk modulus of 88.1 GPa. Each 1% of volume changes a by 0.34% and c by 0.32%.", "The r²SCAN gap changes by −40 meV when squeezed and by +38 meV when stretched, so dE/d ln V is 1.96 eV and dE/dP is −22.3 meV per GPa.", "The gap stays direct, so the least direct gap has nearly the same slope."]}, "run_times": {"this_property": ["r²SCAN relaxation in a fixed cell, 5 runs (8 atoms, 288 k-points): from 7 s (1 step) to 12 s (2 steps) on 4 vCPUs (AMD EPYC), summing to 48 s.", "r²SCAN single point with band energies, 3 runs (8 atoms, 75 k-points, bands at 21 k-points): 3 s each on 4 vCPUs (AMD EPYC), summing to 9 s.", "Together these used 3.8 vCPU-minutes."]}}